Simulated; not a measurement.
{"formula": "Na6SrBr8", "space_group": "Fm-3m", "property": "electric field gradients and quadrupole couplings", "method": {"name": "r²SCAN+rVV10", "program": "dft", "known_error": "In our tests on 74 crystals, 83 quadrupole couplings of various elements lay typically 10% from the measured ones, and within 25% four times in five, though small ones can be far off."}, "notes": ["The gradients are for atoms at rest. Vzz is the tensor's principal value of largest size. A coupling is the size of eQVzz/h, for the isotope's tabulated quadrupole moment Q (Stone, IAEA, INDC(NDS)-0833, 2021). A site's number counts its element's sites in the structure's order.", "The remaining notes are on the crystal's structure and ground state.", "The gap of a halide in r²SCAN+rVV10 is typically 25 to 35% too narrow, by our tests."], "caution": "Some of these results are doubtful; see the notes after them.", "values": {"sites": {"Na": {"Vzz_1e21_V_per_m2": -0.076, "asymmetry": 0.86, "isotope": "23Na", "quadrupole_coupling_size_MHz": 0.191, "highest_NQR_line_MHz": 0.106}, "Sr": {"Vzz_1e21_V_per_m2": 0.0}, "Br1": {"Vzz_1e21_V_per_m2": 0.0}, "Br2": {"Vzz_1e21_V_per_m2": -3.49, "asymmetry": 0.0, "Vzz_axis": "along ⟨100⟩ (towards a neighbouring Sr)", "isotope": "79Br", "quadrupole_coupling_size_MHz": 26.1, "highest_NQR_line_MHz": 13.0}}}, "structure": {"cell": {"a": 11.888}, "sites": [["Na", "24d", 0, 0.25, 0.25], ["Sr", "4a", 0, 0, 0], ["Br", "8c", 0.25, 0.25, 0.25], ["Br", "24e", 0.2525, 0, 0]], "relaxed_in": "r²SCAN+rVV10", "starting_structure": "a calculated one from the Alexandria database"}, "ground_state": {"method": "r²SCAN+rVV10", "program": "dft", "energy_above_hull_meV_per_atom": 24, "magnetic_order": "none"}, "notes_on_the_results": {"notes": ["By Löwdin's projections, Br2's p orbital along the axis of Vzz holds 1.87 electrons, and the two across it 1.88 each on average. These counts move charge from anions to cations, so they compare only between sites with like neighbours, and to about 0.03 electron. In our tests an imbalance of under 0.2 electron followed the gradient poorly.", "Where the asymmetry is near 1, Vzz's sign and axis say little."]}, "run_times": {"this_property": ["r²SCAN+rVV10 single point with electric field gradients (15 atoms, 5×5×5 k-mesh): 19 s on 4 vCPUs (Intel Xeon).", "r²SCAN+rVV10 single point (15 atoms, 5×5×5 k-mesh): 28 s on 4 vCPUs (Intel Xeon).", "Together these used 3.1 vCPU-minutes."]}}